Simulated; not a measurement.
{"formula": "LaZrNi10", "space_group": "Pmmm", "property": "relaxed structure and formation energy", "method": {"name": "r²SCAN", "program": "dft", "known_error": "On magnetic metals in our tests, it missed measured formation enthalpies by 0.08 eV per atom and volumes by 2% on average. Its competing phases and elements may have used any of our builds. Put on one zero, their energies agreed within 0.13 meV per atom in nine of ten, but about one magnetic run in fifty ended in another state."}, "notes": ["A learned potential took the relaxation's first steps, and DFT finished it. No distortion of lower symmetry was looked for, except any that an order of spins or orbitals brings, so the crystal may be unstable against one.", "The hull is built from a list of measured and predicted phases of these elements, in the same method. Most of those were relaxed by a learned potential and then loosely by DFT, which in a few left the potential's cell as it was.", "In our tests the cohesive energies of 22 transition metals missed by 0.4 eV per atom on average, and a compound carries its elements' errors in proportion.", "The states at the Fermi level are averaged over about 0.1 eV.", "A label such as Ni1 counts that element's sites, in the structure's order.", "Our list of phases has no other structure of this formula, so none was compared.", "r²SCAN can give a metal moments that are too large, or that the real one lacks, and can choose the wrong order."], "structure": {"cell": {"a": 3.927, "b": 4.816, "c": 8.4}, "sites": [["La", "1a", 0, 0, 0], ["Zr", "1g", 0, 0.5, 0.5], ["Ni", "1d", 0.5, 0, 0.5], ["Ni", "1f", 0.5, 0.5, 0], ["Ni", "2q", 0, 0, 0.3429], ["Ni", "2r", 0, 0.5, 0.1809], ["Ni", "4v", 0.5, 0.2569, 0.2623]], "relaxed_in": "r²SCAN", "before_relaxation": {"source": "a calculated one from the Alexandria database", "space_group": "Pmmm", "cell": {"a": 3.971, "b": 4.864, "c": 8.466}, "sites": [["La", "1a", 0, 0, 0], ["Zr", "1g", 0, 0.5, 0.5], ["Ni", "1d", 0.5, 0, 0.5], ["Ni", "1f", 0.5, 0.5, 0], ["Ni", "2q", 0, 0, 0.3426], ["Ni", "2r", 0, 0.5, 0.1803], ["Ni", "4v", 0.5, 0.2563, 0.2615]]}}, "values": {"formation_energy_eV_per_atom": -0.249, "energy_above_hull_meV_per_atom": 20, "cohesive_energy_eV_per_atom": 4.93, "band_gap_eV": 0.0, "states_at_fermi_level_per_eV_per_atom": 0.71, "unenhanced_sommerfeld_coefficient_mJ_per_K2_per_mol_of_atoms": 1.68, "density_g_per_cm3": 8.54, "volume_Å3_per_atom": 13.24, "magnetic_order": "ferromagnetic", "kind_of_order_is_decided_in_this_method": true, "net_moment_μB_per_formula_unit": 3.26, "dimensions_of_bonding": 3, "is_polar": false, "nearest_neighbours_Å": {"Ni–Ni": 2.34, "Zr–Ni": 2.68, "La–Ni": 2.85}, "neighbours": {"La": "18 Ni at 2.85 to 3.20 Å and 2 La at 3.93 Å", "Zr": "18 Ni at 2.68 to 3.11 Å", "Ni1": "8 Ni (4 at 2.35 and 4 at 2.37 Å) and 4 Zr at 3.11 Å [icosahedron]", "Ni2": "8 Ni (4 at 2.48 and 4 at 2.50 Å) and 4 La at 3.11 Å [distorted icosahedron]", "Ni3": "9 Ni at 2.37 to 2.77 Å, 2 Zr at 2.75 Å and 1 La at 2.88 Å", "Ni4": "9 Ni at 2.39 to 3.04 Å, 1 Zr at 2.68 Å and 2 La at 2.85 Å", "Ni5": "8 Ni at 2.34 to 2.50 Å, 2 Zr at 3.04 Å and 2 La at 3.20 Å [icosahedron]"}, "shortest_distances_of_other_pairs_Å": {"Zr–Zr": 3.93}, "lowest_mixture_of_other_formulas": [{"formula": "LaNi5", "space_group": "P6/mmm", "share_of_atoms": 0.5, "formation_energy_eV_per_atom": -0.235, "structure_is_from": "the Materials Project"}, {"formula": "ZrNi5", "space_group": "F-43m", "share_of_atoms": 0.5, "formation_energy_eV_per_atom": -0.302, "structure_is_from": "the Materials Project"}], "energy_above_that_mixture_meV_per_atom": 20}, "notes_on_the_results": {"notes": ["The formation energy is relative to double hcp La, ω-Zr (lower in r²SCAN than its usual form) and ferromagnetic fcc Ni.", "The relaxed crystal is itself among the listed phases, one from Alexandria."]}, "run_times": {"relaxation_and_ground_state": ["The learned potential PET-OMat, first guess at the structure, which DFT may not use (12 atoms): 5 s on 4 vCPUs (AMD EPYC).", "r²SCAN single point, 14 runs: from 9 s (12 atoms, 60 k-points, spin-polarised) to 3.3 min (24 atoms, 108 k-points, spin-polarised, light settings) on 4 vCPUs, summing to 20 min.", "r²SCAN relaxation (12 atoms, 252 k-points, spin-polarised, 5 steps): 73 s on 4 vCPUs (Intel Xeon 6975P-C).", "r²SCAN single point, 23 runs (spin-polarised, light settings): from 52 s (12 atoms, 210 k-points) to 11 min (24 atoms, 108 k-points) on 4 vCPUs, summing to 74 min.", "r²SCAN single point, 2 runs (spin-polarised): 2.2 min (12 atoms, 210 k-points, light settings) and 4.1 min (24 atoms, 300 k-points) on 16 vCPUs (AMD EPYC).", "r²SCAN single point with band energies (12 atoms, 600 k-points, bands at 250 k-points, spin-polarised): 4 s on one H100 GPU.", "Together these used 8.0 vCPU-hours and 4 s of an H100."]}}